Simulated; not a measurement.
{"film": "amorphous In–Zn oxide (In:Zn = 5:1)", "defect": "one added H", "method": "Plane-wave PAW DFT in VASP 6.6.1, with the potentials In_d, Ga_d_GW, Zn, O and H, at 450 eV, in a periodic amorphous cell of about 72 metal atoms, made self-consistent at the one k-point (¼, ¼, ¼). Each run begins with a rough one in PBEsol, which in a charged cell gives a BRMIX warning, as it starts from neutral atoms. Every run is a single point at a structure that r²SCAN relaxed in our DFT code, in a cell that a learned potential had quenched. A defect's structure is a minimum from a search about one site. It needn't be the lowest there, nor its charge the stable one. The cell has one defect for about 100 O, and a uniform background cancels any charge. Its O are matched to the perfect film's by the least movement, which also names any vacant site, and a distance from the defect is from the nearest of that site and its H. r²SCAN and LAK are meta-GGAs, and HSE06 is a screened hybrid. A shift is a core electron's binding energy, as XPS sees it, less its element's mean in the perfect cell. An initial-state shift has no hole, and is that of the depth of r²SCAN's 1s level, for the metals too. A shift with the hole comes from the cost in total energy of taking an electron from one atom's O 1s, In 3d, Ga 2p or Zn 2p shell and out of the cell, while the valence electrons relax, without spin, and the atoms and the other core electrons are held. That cost less the 1s level's depth is set against its mean over eight O, or two atoms of that metal, drawn at random from the perfect cell, and the difference is added to the initial-state shift. A defect's cell is aligned with the perfect one on the levels of the half of the atoms that lie furthest from the defect. The atoms described are any hydroxyl's O, the nearest metal to any H on metal and, where electrons are trapped, the nearby metal or pair of metals whose spheres gain most s electrons in r²SCAN. Beside an H, those must also match the metals that hold the electrons in our DFT code. If that leaves no O or no metal, the most changed one is added, which is that within 4 Å whose 1s level the defect moves most, up or down. In, Ga and Zn count as bonded to O within 2.65, 2.35 and 2.5 Å, and to H within 2.45, 2.2 and 2.25, and H to O within 1.3.", "film's_making": "The film is modelled by 7 cubic, periodic and stoichiometric cells of 174 atoms, with no surface and no hydrogen of their own. A learned potential cooled each from a melt, at 30 K/ps from 1,900 to 700 K, at no pressure. Most compositions were cooled more slowly, but those like this one then tend to crystallise. 1 more of this film's cells was dropped for beginning to crystallise. r²SCAN relaxed the cells to zero pressure, though a cube keeps a shear stress of about 1 GPa, and aged them: it put a vacancy (neutral, and +2) or a proton at each O, or a hydride beside each metal atom, relaxed, undid that and relaxed again, and kept any form that was over 0.04 eV lower with no O–O or metal–metal bond. A wider search can still find lower ones. A sputtered or ALD film isn't made so, and its structure may differ.", "known_errors": "An initial-state shift can have the wrong sign beside a defect: in our first 450 or so defects, r²SCAN's hole added 0.4 to 1.0 eV at a hydroxyl, and took 0.3 to 1.0 eV from a metal with trapped electrons, 0.2 ± 0.1 from a hydride's metal and 0.1 ± 0.2 from an O beside a vacancy. Beside a charged defect that was alone, with no free carriers, the shifts would be roughly 0.2 eV higher for each positive charge and lower for each negative one, which can be 100% of them, and that isn't added. The few drawn atoms leave the zero of the shifts with a hole unsure by about 0.04 eV, or 8% of a shift of 0.5 eV. In five defects' cells, a cutoff of 600 eV or four k-points moved r²SCAN's shifts by at most 0.01 eV, or 2% of their mean size. Between gases, such shifts were within about 5% of those of PySCF with all electrons, though each metal had only two or three gases. No larger cell was tried, and no second code has repeated a film.", "lab_check": "Against hydroxyls' measured O 1s shifts in eight crystalline hydroxides and oxyhydroxides, r²SCAN's were 14% (0.16 eV) off on average, mostly too small, which passes our bar of 25%. LAK's and HSE06's were 12% off. In amorphous InGaZnO₄, ZnGa₂O₄ and ZnAl₂O₄, seven separations of O 1s from a metal's line, less the same in that metal's own oxide, were 92% (0.23 eV) off in r²SCAN, which misses that bar, though the sources themselves scatter by 0.1 to 0.3 eV. The shifts of metal–metal bonds in GaSe and InSe had the right sign and were 33% too small, but are too few for a test. No shift at a vacancy or a hydride was checked.", "series": "XPS shifts: added H atoms in amorphous In–Zn oxide (In:Zn = 5:1)", "cell": {"name": "cell 6, site 100", "atoms_with_no_defect": "In60 Zn12 O102", "side_Å": 13.24, "film's_density_g/cm³": 6.63}, "charge": "+1", "hydrogen_is": "a hydroxyl", "atoms_within_4_Å_of_the_defect_or_described_below,_by_their_numbers_in_this_cell,_xyz_in_Å": "H 174: 0.00 0.00 0.00; O 100: -0.10 0.78 -0.64; O 157: -0.04 -1.37 0.87; Zn 69: -0.18 -0.08 -2.39; In 9: 2.05 -1.53 0.67; In 38: -2.47 1.03 -0.55; O 89: -2.15 0.67 1.60; In 8: 1.67 2.11 -0.72; O 138: 2.65 0.50 0.74; Zn 65: -0.84 2.18 1.55; In 13: -1.37 -2.61 -0.40; In 47: -1.09 -0.77 2.73; O 154: -0.21 -2.03 -2.26; O 123: -2.76 -1.05 -0.83; O 77: 2.50 -0.94 -1.56; O 86: 0.96 2.73 1.22; O 146: -1.95 0.87 -2.67; O 107: 0.25 0.88 3.46; In 35: 2.13 1.58 2.55; O 130: -2.28 2.95 0.27; Zn 60: 1.74 -2.62 -2.23; O 169: 0.25 3.67 -1.28", "atoms": [{"line": "O 1s of atom 100", "is": "a hydroxyl's O", "neighbours_(and_how_many_O_each_metal_has)": "Zn at 1.96 Å (4 O), In at 2.21 Å (6 O), In at 2.39 Å (6 O); H at 1.009 Å", "from_the_defect_Å": 1.01, "in_the_perfect_film": "Zn at 1.90 Å (4 O), In at 2.09 Å (6 O), In at 2.22 Å (6 O)", "moved_from_there_Å": 0.07, "initial-state_shift_in_r²SCAN_eV": 0.64, "of_which_the_change_from_the_perfect_film_eV": 1.34, "shift_with_the_hole_eV": {"r²SCAN": 1.28, "LAK": 1.39, "HSE06": 1.28}}, {"line": "Zn 2p of atom 69", "is": "the most changed metal within 4 Å", "neighbours": "O at 1.96, 1.96, 1.96 and 2.03 Å; nearest metal In at 3.07 Å", "from_the_defect_Å": 2.4, "in_the_perfect_film": "O at 1.90, 1.97, 2.00 and 2.11 Å; nearest metal In at 3.00 Å", "moved_from_there_Å": 0.15, "initial-state_shift_in_r²SCAN_eV": 0.25, "of_which_the_change_from_the_perfect_film_eV": 0.33, "shift_with_the_hole_eV": {"r²SCAN": 0.26, "LAK": 0.29, "HSE06": 0.27}}], "other_atoms_within_4_Å": {"columns": "the atom (and its neighbours), its distance from the defect in Å, its initial-state shift in r²SCAN, and the change in that from the perfect film, in eV", "rows": ["O 157 (In3, was In4) 1.62 -0.04 -0.01", "In 9 (5 O) 2.65 0.35 -0.02", "In 38 (6 O) 2.73 -0.20 0.26", "O 89 (In3Zn) 2.76 -0.36 0.11", "In 8 (6 O) 2.78 0.21 0.15", "O 138 (In4) 2.80 0.05 0.02", "Zn 65 (4 O) 2.80 -0.08 0.03", "In 13 (6 O) 2.97 -0.21 -0.11", "In 47 (5 O, was 6 O) 3.04 -0.01 0.17", "O 154 (InZn3) 3.05 0.29 0.05", "O 123 (In3) 3.06 -0.45 0.05", "O 77 (In3Zn) 3.09 -0.17 0.01", "O 86 (In3Zn) 3.14 0.05 0.01", "O 146 (In3Zn) 3.42 0.38 0.14", "O 107 (In3Zn) 3.58 0.17 -0.01", "In 35 (5 O) 3.68 -0.09 0.04", "O 130 (In2Zn2) 3.74 -0.14 0.13", "Zn 60 (4 O) 3.86 0.21 0.01", "O 169 (In3, was In4) 3.89 -0.33 -0.07"]}, "initial-state_shifts_in_r²SCAN_of_the_cell's_101_O_other_than_a_hydroxyl's": {"mean_change_from_the_perfect_film_of_the_11_within_4_Å_eV": 0.04, "greatest_eV": {"here": 0.63, "at_the_same_sites_in_the_perfect_film": 0.65}, "number_over_+0.8_eV": {"here": 0, "at_the_same_sites_in_the_perfect_film": 0}}, "rough_addition_to_the_shifts_beside_the_defect_if_it_were_alone,_with_no_background_or_free_carriers,_as_a_point_charge_in_the_film's_calculated_static_permittivity_eV": 0.16, "mean_seconds_for_one_hole_on_16_vCPUs,_with_the_last_two_starting_from_r²SCAN's_orbitals": {"the start in PBEsol": 230, "r²SCAN": 352, "LAK": 477, "HSE06": 2160}, "run_times": ["r²SCAN ground state, with core levels and field gradients, in VASP, 2 runs (174 to 175 atoms): 371 to 717 s each on 16 vCPUs (AMD EPYC).", "single points with a core hole in r²SCAN, then LAK, then HSE06, in VASP, 2 runs (175 atoms): 3,214 to 3,230 s each on 16 vCPUs (AMD EPYC, Intel Xeon).", "LAK ground state, with core levels and field gradients, in VASP (175 atoms): 783 s on 16 vCPUs (AMD EPYC).", "HSE06 ground state, with core levels and field gradients, in VASP (175 atoms): 3,705 s on 16 vCPUs (AMD EPYC)."]}